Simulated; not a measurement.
{"formula": "Ag4CdSi2S7", "space_group": "Cc", "property": "point defect", "of": {"defect": "Ag vacancy", "site": ["Ag", "4a", 0.219, 0.3033, 0.077]}, "method": {"name": "HSE06 supercell at one k-point, with the atoms held where r²SCAN left them after a search in PBEsol, and corrected for its size", "program": "VASP 6.6.1, with our DFT code for the band gap and the permittivities, and pydefect 0.10.1 for the correction"}, "notes": ["Only the nearest neighbours are listed, so longer bonds may be left out.", "The remaining notes are on the crystal's structure and ground state.", "r²SCAN puts Cu's and Ag's filled d levels too high, so such a compound's gap is typically 0.6 to 1.1 eV too narrow, and can close."], "caution": "Some of these results are doubtful; see the notes after them.", "values": {"host_band_gap_eV": 2.38, "stable_charges": [1, -1], "transition_levels": [{"charges": "+1/-1", "above_valence_band_eV": 0.26, "below_conduction_band_eV": 2.12}]}, "structure": {"cell": {"a": 17.219, "b": 6.712, "c": 10.566, "beta": 93.35}, "sites": [["Ag", "4a", 0, 0.1034, 0], ["Ag", "4a", 0.0675, 0.2875, 0.3618], ["Ag", "4a", 0.219, 0.3033, 0.077], ["Ag", "4a", 0.2705, 0.1688, 0.46], ["Cd", "4a", 0.426, 0.1659, 0.1719], ["Si", "4a", 0.1362, 0.1856, 0.7157], ["Si", "4a", 0.3457, 0.3276, 0.7883], ["S", "4a", 0.0475, 0.3237, 0.8185], ["S", "4a", 0.1088, 0.1121, 0.1717], ["S", "4a", 0.1591, 0.3472, 0.5535], ["S", "4a", 0.2416, 0.1769, 0.8528], ["S", "4a", 0.3173, 0.3661, 0.2633], ["S", "4a", 0.3861, 0.1952, 0.6218], ["S", "4a", 0.4312, 0.2795, 0.9381]], "relaxed_in": "r²SCAN", "starting_structure": "a guess, made by putting other elements into another crystal's structure, and relaxing or resizing it with learned potentials"}, "ground_state": {"method": "r²SCAN", "program": "our DFT code", "energy_above_hull_meV_per_atom": 5, "magnetic_order": "none"}, "notes_on_the_results": {"notes": ["Charges from +1 to −1 were calculated, in a supercell of 84 atoms whose images lie 10.6 Å apart. There, at one mean-value k-point, away from Γ, VASP relaxed ten defect structures with PBEsol, and then, with r²SCAN, the best at each charge that the defect held. A relaxation stops, often at its first step in the second functional, once it is predicted to gain under 4 meV more in the first or 8 meV in the second, and that gain is counted. One that runs out of steps may have up to 50 meV left. The size correction (after Kumagai and Oba) uses a static permittivity of 9.4 to 9.5 by axis. Of three sites it is on the one that is lowest at a charge of −1, by 0.10 and 0.13 eV in PBEsol. Its other charges were started only there, and on another site its levels may differ. Of the four sites that Ag has, only three were calculated.", "VASP then ran HSE06 on three of the defect's structures and on the perfect cell, with the atoms held. Those are the states that were stable in r²SCAN or might become so, and the hybrid hasn't tested any other charge. The valence-band top is the perfect cell's highest level, moved by r²SCAN's step from its k-point to the true top, and the gap of 2.4 eV is HSE06's by our DFT code.", "As the Fermi level rises through the gap, the defect's charge goes from +1 to −1. (+1/−1) lies 0.26 eV above the valence-band top and 2.12 eV below the conduction-band bottom. It takes more than one electron at once (negative U), and there the charge 0 lies 0.15 eV higher.", "Counting from the valence-band top, the study from r²SCAN's energies, in the same gap, has (+1/0) not settled; (0/−1) not settled. Not all of that study's levels are settled.", "At a charge of −1, its 4 nearest S (at first 2.56 Å away) move by up to 0.2 Å inwards. At a charge of +1, one S atom nearby moves 1.0 Å, and then has 1 S at 2.09 Å and 1 Si at 2.18 Å, while one other S atom moves 0.9 Å."], "on_the_method": {"known_error": "This sort of defect wasn't checked systematically, but donors' levels deeper than 0.1 eV were 0.3 eV from measured ones on average, and anion vacancies' 0.5 eV."}}, "run_times": {"this_property": ["Our DFT code, r²SCAN single point (28 atoms, 24 k-points): 44 s on 4 vCPUs (AMD EPYC).", "Our DFT code, HSE06 single point with band energies (28 atoms, 30 k-points, bands at 2 k-points): 7.4 min on 32 vCPUs (AMD EPYC).", "Our DFT code, r²SCAN single point with band energies (28 atoms, 36 k-points, bands at 4 k-points): 16 s on 16 vCPUs (AMD EPYC).", "Our DFT code, r²SCAN DFPT Γ-point phonons, permittivity and Born charges with their ground state (28 atoms, 24 k-points, further k-points of its own for the field's response): 5.5 min on 16 vCPUs (AMD EPYC).", "pydefect, finite-size charge corrections, 20 runs: 2 to 6 s each on 4 vCPUs, summing to 49 s.", "Its runs, timed or not, include those on the perfect crystal, and the semilocal search for the defect's structures."]}}